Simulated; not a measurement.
{"material": "amorphous SiO₂/largely crystalline HfO₂ with an oxide layer of 75% B and 25% Ce", "family": "dipole layers between amorphous silica and largely crystalline hafnia", "design": {"dopant": "B", "codopant": "Ce", "share": 25}, "added_cations_1e14_per_cm2": {"B": 5.44, "Ce": 1.81}, "method": "Learned potentials made this structure. NEP89 quenched the two films, and PET-MAD relaxed them, and then, with every mass set to 25 u, melted the middle of the stack at 5000 K, held it at 3200 K for 4.5 ps, cooled it to 1400 K in 9 ps and then to 100 K, and relaxed it. r²SCAN at 500 eV (PAW, Γ point, dipole correction) then relaxed it for up to 12 steps, towards 0.12 eV/Å. Atoms tagged 0 stayed where the potentials put them, and those tagged 2 moved as one body. The undoped stacks' and crystalline oxides' values were calculated beforehand in the DFT code, with the same PAW files. A threshold shift is the vacuum step of a blank, which is the same stack with a layer of HfO₂, less this stack's.", "check_against_measurements": "This method missed its check: for six elements, differences between mean shifts were 0.32 V off, where 0.25 was allowed and predicting no change gives 0.44. That supports a large change's direction, and not its size. The other quantities are unchecked. No measured shift was compared for B. No measured shift was compared for Ce.", "limits": "There is no silicon channel, gate metal or fixed charge, and the layer was put at the interface by hand. The potentials have no explicit long-range electrostatics. PET-MAD's energies favour large dipoles more than r²SCAN's do, so it probably exaggerates differences between layers. The slab's free faces can set its gap. The melt's height is fixed by an assumed volume for each oxide, which the added thickness mostly repeats.", "note": "This is one small glass. Its step scatters from glass to glass by 0.6 to 1.2 V, depending on the layer, so only the mean of many is a prediction. A state's shares are as the DFT code divides it among the atoms, and another division would give other shares.", "zero_of_the_shifts": "The blank only adds HfO₂ to HfO₂, which should shift nothing, yet its vacuum step lies 0.26 ± 0.05 V from that of the stack with no layer, for an unknown cause. So the zero of these shifts is unsure by about that much, and those from the blank were mostly more negative than the measured ones.", "threshold_shift_of_all_cells_V": {"mean": -0.508, "standard_error": 0.073, "cells": 122, "mean_from_the_stack_with_no_layer": -0.241}, "r2SCAN": {"vacuum_step_hafnia_less_silica_eV": -0.947, "slab_gap_eV": 1.01, "highest_filled_state_shares": {"Si": 0.0, "O": 0.95, "Hf": 0.05, "B": 0.0, "Ce": 0.0}, "lowest_empty_state_shares": {"Si": 0.0, "O": 0.04, "Hf": 0.0, "B": 0.0, "Ce": 0.96}, "threshold_shift_V": -0.579, "largest_force_left_eV_per_angstrom": 0.083, "dopants": {"B": {"effective_coordination_number": 3.11, "oxygen_bond_angstrom": 1.385, "share_of_its_oxygens_on_Si": 0.21, "share_of_its_oxygens_on_Hf": 0.74}, "Ce": {"effective_coordination_number": 3.13, "oxygen_bond_angstrom": 2.101, "share_of_its_oxygens_on_Si": 0.0, "share_of_its_oxygens_on_Hf": 0.67}}, "Si_O_Si_bridges": 45, "oxygens_on_one_Si": 7, "O_O_bonds": 0}, "structure_from_the_learned_potentials": {"cell_angstrom": [10.5, 10.5, 29.0], "elements": "Si Si O O Si O Si O Si Si O O O O O O Si O O Si O O Si O O O O O Si O O O O Si O O Si Si O O Si O Si Si O O Si Si O O O O O O Si O O O O O O O Si O O Si O Si Si O O Si O O O Hf Hf O Hf Hf O Hf Hf O O O O O O Hf O O O O O O O O O Hf Hf O O O Hf Hf O O O Hf O O O O Hf O Hf O O Hf Hf O Hf Hf Hf Hf O O O O O Hf O Hf O O O O O Hf O O O Hf O B O O B O O O Ce Ce B B O B O O O O O O B", "tags": "101011110001111000100001101100000001100111100011101010011100011000010001112212221112122122111221222121121112122221211122121121211122221121211122111111111111111111111", "positions_angstrom": [[9.942, 3.404, 11.924], [3.743, 7.962, 6.237], [10.172, 4.967, 12.438], [6.683, 7.696, 8.132], [9.375, 6.353, 11.949], [1.26, 7.873, 9.541], [6.344, 9.874, 12.167], [2.707, 5.618, 9.298], [7.82, 4.75, 7.29], [2.595, 2.684, 7.566], [5.491, 1.182, 6.403], [2.398, 0.568, 12.822], [4.994, 4.95, 15.971], [7.875, 9.302, 12.572], [5.865, 9.811, 10.559], [7.615, 5.301, 8.808], [2.109, 6.927, 8.546], [10.08, 1.79, 8.402], [6.035, 6.633, 10.551], [6.416, 6.373, 9.016], [4.412, 10.348, 8.365], [3.906, 3.559, 7.885], [4.159, 0.345, 6.829], [9.927, 7.674, 12.718], [5.028, 10.424, 13.047], [9.396, 4.462, 7.126], [6.081, 3.056, 12.172], [4.4, 1.479, 10.652], [6.806, 7.455, 6.52], [1.114, 6.364, 7.414], [6.284, 1.548, 8.899], [2.072, 2.208, 9.002], [2.573, 7.153, 5.384], [4.028, 4.717, 9.006], [5.128, 5.672, 8.353], [10.495, 3.353, 10.401], [10.133, 7.99, 9.634], [6.64, 1.864, 7.334], [7.368, 5.939, 6.264], [3.693, 3.261, 12.727], [0.904, 0.916, 12.37], [8.424, 2.935, 12.058], [9.426, 9.17, 12.233], [9.496, 8.738, 6.592], [3.752, 9.564, 5.936], [1.523, 3.654, 6.893], [3.554, 10.32, 13.701], [0.593, 2.052, 9.624], [4.51, 4.09, 10.384], [0.493, 5.216, 5.197], [7.828, 6.135, 12.288], [6.892, 3.44, 7.057], [0.459, 2.464, 12.835], [9.544, 8.254, 8.153], [1.056, 6.641, 5.822], [9.612, 6.611, 10.352], [9.675, 9.192, 10.612], [0.76, 0.915, 10.754], [3.296, 7.754, 7.801], [2.926, 1.389, 6.675], [8.011, 1.134, 6.936], [10.348, 10.317, 12.925], [4.583, 2.883, 11.44], [10.473, 7.84, 5.639], [5.292, 7.533, 5.904], [9.605, 1.288, 6.908], [10.063, 10.273, 6.527], [5.249, 0.5, 9.636], [0.107, 3.94, 6.189], [7.954, 8.522, 6.05], [10.096, 2.412, 5.8], [6.279, 6.619, 12.15], [7.118, 0.938, 11.989], [8.647, 5.775, 19.567], [1.956, 4.028, 21.986], [8.675, 0.527, 23.368], [4.68, 4.128, 19.481], [4.674, 7.533, 21.793], [3.429, 0.53, 23.378], [6.09, 2.279, 22.268], [2.914, 8.186, 16.025], [9.975, 0.66, 19.585], [1.905, 2.31, 18.436], [9.926, 4.032, 21.782], [0.734, 2.29, 20.152], [9.925, 0.53, 21.786], [4.725, 2.283, 23.744], [6.022, 9.373, 20.009], [4.674, 0.533, 21.79], [0.842, 5.78, 22.268], [2.959, 0.529, 18.332], [7.642, 1.904, 16.473], [6.262, 3.808, 18.162], [9.923, 7.531, 21.783], [1.955, 7.531, 21.988], [0.208, 9.32, 20.104], [9.973, 2.282, 23.742], [7.533, 9.28, 23.792], [7.532, 5.775, 23.797], [5.374, 7.319, 19.302], [6.089, 9.28, 22.27], [3.705, 5.965, 19.09], [5.46, 0.661, 18.002], [2.282, 2.28, 23.803], [9.883, 7.387, 19.647], [7.111, 5.132, 16.793], [0.629, 5.752, 20.202], [2.283, 9.28, 23.802], [7.929, 8.213, 19.296], [3.427, 7.53, 23.38], [7.204, 0.529, 21.976], [4.675, 4.037, 21.792], [1.954, 0.53, 21.99], [3.867, 8.47, 18.38], [0.842, 2.279, 22.272], [5.868, 2.209, 20.11], [5.134, 3.77, 14.182], [7.378, 6.532, 15.346], [9.974, 9.276, 23.742], [8.678, 7.526, 23.369], [9.778, 4.241, 19.652], [7.531, 2.277, 23.791], [4.417, 0.791, 19.731], [2.485, 6.995, 17.776], [0.841, 9.279, 22.271], [7.104, 1.922, 18.365], [7.205, 4.03, 21.978], [3.44, 0.359, 15.217], [0.614, 7.358, 18.067], [8.734, 2.458, 19.423], [7.201, 7.527, 21.984], [3.427, 4.029, 23.379], [9.973, 5.777, 23.739], [8.678, 4.027, 23.367], [5.923, 5.635, 20.211], [0.604, 3.912, 17.972], [4.724, 5.78, 23.754], [3.574, 3.605, 17.666], [2.281, 5.78, 23.799], [4.084, 10.006, 16.866], [0.426, 1.046, 17.95], [3.371, 2.508, 19.912], [4.726, 9.282, 23.748], [6.087, 5.777, 22.275], [3.294, 3.599, 15.225], [10.236, 4.182, 16.911], [3.148, 8.713, 13.734], [5.821, 2.009, 14.877], [2.55, 7.931, 14.692], [7.176, 3.836, 15.132], [8.99, 4.524, 17.325], [6.089, 6.734, 17.601], [1.65, 4.74, 14.357], [5.604, 7.385, 15.088], [7.35, 9.397, 19.446], [7.226, 2.242, 12.074], [5.88, 8.108, 12.696], [3.636, 4.4, 16.452], [1.836, 6.843, 14.311], [2.643, 5.473, 16.481], [5.663, 9.178, 16.001], [0.134, 4.128, 15.619], [7.966, 0.078, 19.122], [5.444, 5.666, 13.196], [6.932, 2.497, 15.485]]}, "structure_after_r2SCAN": {"cell_angstrom": [10.5, 10.5, 29.0], "elements": "Si Si O O Si O Si O Si Si O O O O O O Si O O Si O O Si O O O O O Si O O O O Si O O Si Si O O Si O Si Si O O Si Si O O O O O O Si O O O O O O O Si O O Si O Si Si O O Si O O O Hf Hf O Hf Hf O Hf Hf O O O O O O Hf O O O O O O O O O Hf Hf O O O Hf Hf O O O Hf O O O O Hf O Hf O O Hf Hf O Hf Hf Hf Hf O O O O O Hf O Hf O O O O O Hf O O O Hf O B O O B O O O Ce Ce B B O B O O O O O O B", "tags": "101011110001111000100001101100000001100111100011101010011100011000010001112212221112122122111221222121121112122221211122121121211122221121211122111111111111111111111", "positions_angstrom": [[9.999, 3.438, 11.912], [3.743, 7.962, 6.237], [10.234, 4.991, 12.418], [6.683, 7.696, 8.132], [9.441, 6.376, 11.941], [1.281, 7.904, 9.526], [6.426, 9.898, 12.117], [2.707, 5.618, 9.305], [7.82, 4.75, 7.29], [2.595, 2.684, 7.566], [5.491, 1.182, 6.403], [2.489, 0.697, 12.776], [5.244, 4.995, 15.884], [7.956, 9.382, 12.611], [5.914, 9.798, 10.521], [7.615, 5.301, 8.808], [2.109, 6.927, 8.546], [10.08, 1.79, 8.402], [6.039, 6.648, 10.539], [6.416, 6.373, 9.016], [4.412, 10.348, 8.365], [3.906, 3.559, 7.885], [4.159, 0.345, 6.829], [9.985, 7.694, 12.721], [5.117, 10.471, 12.978], [9.396, 4.462, 7.126], [6.157, 3.066, 12.091], [4.424, 1.478, 10.649], [6.806, 7.455, 6.52], [1.114, 6.364, 7.414], [6.284, 1.548, 8.899], [2.072, 2.208, 9.002], [2.573, 7.153, 5.384], [4.028, 4.717, 9.006], [5.128, 5.672, 8.353], [10.526, 3.376, 10.382], [10.156, 8.01, 9.628], [6.64, 1.864, 7.334], [7.368, 5.939, 6.264], [3.784, 3.312, 12.718], [0.969, 0.947, 12.351], [8.495, 2.942, 12.064], [9.497, 9.198, 12.246], [9.496, 8.738, 6.592], [3.752, 9.564, 5.936], [1.523, 3.654, 6.893], [3.633, 10.371, 13.602], [0.595, 2.058, 9.615], [4.528, 4.097, 10.376], [0.493, 5.216, 5.197], [7.889, 6.165, 12.239], [6.892, 3.44, 7.057], [0.539, 2.506, 12.803], [9.544, 8.254, 8.153], [1.056, 6.641, 5.822], [9.668, 6.622, 10.344], [9.694, 9.204, 10.618], [0.763, 0.924, 10.744], [3.296, 7.754, 7.801], [2.926, 1.389, 6.675], [8.011, 1.134, 6.936], [10.457, 10.323, 12.928], [4.636, 2.887, 11.412], [10.473, 7.84, 5.639], [5.292, 7.533, 5.904], [9.605, 1.288, 6.908], [10.063, 10.273, 6.527], [5.265, 0.488, 9.628], [0.107, 3.94, 6.189], [7.954, 8.522, 6.05], [10.096, 2.412, 5.8], [6.343, 6.651, 12.114], [7.192, 0.955, 11.843], [9.006, 5.809, 19.302], [2.305, 4.052, 21.805], [9.024, 0.551, 23.187], [5.0, 4.153, 19.332], [5.023, 7.557, 21.612], [3.778, 0.554, 23.196], [6.438, 2.303, 22.086], [3.304, 8.081, 15.765], [10.302, 0.676, 19.404], [2.229, 2.321, 18.288], [10.275, 4.056, 21.601], [1.068, 2.297, 19.978], [10.274, 0.554, 21.605], [5.074, 2.307, 23.563], [6.373, 9.384, 19.816], [5.023, 0.557, 21.609], [1.191, 5.804, 22.087], [3.283, 0.551, 18.203], [7.968, 1.926, 16.304], [6.575, 3.828, 18.001], [10.272, 7.555, 21.602], [2.304, 7.556, 21.807], [0.58, 9.35, 19.925], [10.322, 2.306, 23.561], [7.882, 9.304, 23.611], [7.881, 5.799, 23.616], [5.655, 7.351, 19.162], [6.438, 9.304, 22.089], [4.023, 6.005, 18.911], [5.773, 0.709, 17.835], [2.631, 2.304, 23.622], [10.249, 7.43, 19.461], [7.436, 5.171, 16.691], [0.976, 5.775, 20.007], [2.632, 9.304, 23.621], [8.342, 8.276, 19.136], [3.776, 7.554, 23.198], [7.553, 0.553, 21.795], [5.024, 4.061, 21.611], [2.303, 0.554, 21.808], [4.182, 8.494, 18.16], [1.191, 2.303, 22.09], [6.206, 2.24, 19.939], [5.389, 3.79, 14.123], [7.653, 6.529, 15.204], [10.323, 9.3, 23.561], [9.027, 7.55, 23.188], [10.118, 4.271, 19.48], [7.88, 2.301, 23.61], [4.75, 0.832, 19.577], [2.81, 7.0, 17.561], [1.19, 9.303, 22.09], [7.437, 1.952, 18.196], [7.554, 4.054, 21.796], [3.581, 0.362, 15.136], [0.965, 7.408, 17.862], [9.071, 2.497, 19.238], [7.55, 7.552, 21.803], [3.776, 4.053, 23.198], [10.322, 5.801, 23.558], [9.026, 4.051, 23.186], [6.251, 5.664, 20.025], [0.907, 3.894, 17.781], [5.073, 5.804, 23.573], [3.864, 3.65, 17.562], [2.63, 5.804, 23.618], [4.396, 10.059, 16.733], [0.755, 1.058, 17.776], [3.7, 2.527, 19.772], [5.075, 9.306, 23.567], [6.436, 5.801, 22.094], [3.598, 3.547, 15.172], [10.558, 4.152, 16.711], [3.137, 8.806, 13.516], [6.131, 2.005, 14.714], [2.838, 7.871, 14.454], [7.406, 3.876, 15.026], [9.317, 4.535, 17.08], [6.416, 6.799, 17.461], [1.994, 4.607, 14.142], [5.892, 7.423, 15.054], [7.701, 9.428, 19.26], [7.303, 2.249, 11.998], [5.974, 8.143, 12.658], [3.904, 4.419, 16.342], [2.259, 6.701, 14.049], [2.868, 5.441, 16.305], [5.963, 9.268, 15.84], [0.473, 4.053, 15.422], [8.287, 0.124, 18.934], [5.533, 5.684, 13.152], [7.227, 2.514, 15.339]]}, "run_times": ["melt and quench of 2 cells with the learned potential PET-MAD, 64 runs (165 atoms): 2,127 to 4,550 s each on 4 vCPUs (AMD EPYC, Intel Xeon).", "r²SCAN relaxation, 126 runs (165 atoms): 375 to 9,217 s each on 16 vCPUs (AMD EPYC, Intel Xeon).", "HSE06 single point, 3 runs (165 atoms): 893 to 955 s each on 16 vCPUs (Intel Xeon).", "r²SCAN relaxation, with no result as it passed its time limit: 21,604 s on 16 vCPUs (Intel Xeon)."]}